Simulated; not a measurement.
{"formula": "Ni8RuSe8", "space_group": "Fm-3m", "property": "relaxed structure and formation energy", "method": {"name": "r²SCAN", "program": "dft", "known_error": "On compounds other than oxides and halides in our tests, it missed measured formation enthalpies by 0.06 eV per atom and volumes by 1.6% on average. Its competing phases and elements may have used any of our builds. Put on one zero, their energies agreed within 0.13 meV per atom in nine of ten, but about one magnetic run in fifty ended in another state."}, "notes": ["A learned potential took the relaxation's first steps, and DFT finished it. No distortion of lower symmetry was looked for, except any that an order of spins or orbitals brings, so the crystal may be unstable against one.", "The hull is built from a list of measured and predicted phases of these elements, in the same method. Most of those were relaxed by a learned potential and then loosely by DFT, which in a few left the potential's cell as it was.", "In our tests the cohesive energies of 22 transition metals missed by 0.4 eV per atom on average, and a compound carries its elements' errors in proportion.", "The states at the Fermi level are averaged over about 0.1 eV.", "A label such as Se1 counts that element's sites, in the structure's order.", "Our list of phases has no other structure of this formula, so none was compared."], "caution": "Some of these results are doubtful; see the notes after them.", "values": {"formation_energy_eV_per_atom": -0.346, "energy_above_hull_meV_per_atom": 0, "cohesive_energy_eV_per_atom": 4.1, "band_gap_eV": 0.0, "states_at_fermi_level_per_eV_per_atom": 0.87, "unenhanced_sommerfeld_coefficient_mJ_per_K2_per_mol_of_atoms": 2.05, "density_g_per_cm3": 7.01, "volume_Å3_per_atom": 16.76, "magnetic_order": "ferromagnetic", "kind_of_order_is_decided_in_this_method": false, "net_moment_μB_per_formula_unit": 0.54, "dimensions_of_bonding": 3, "is_polar": false, "nearest_neighbours_Å": {"Ni–Se": 2.29, "Ru–Se": 2.49}, "neighbours": {"Ni": "4 Se (1 at 2.29 and 3 at 2.32 Å) and 3 Ni at 2.57 Å [NiSe₄ tetrahedron, angles 106 to 112°]", "Ru": "6 Se at 2.49 Å [RuSe₆ octahedron]", "Se1": "4 Ni at 2.29 Å", "Se2": "4 Ni at 2.32 Å and 1 Ru at 2.49 Å"}, "lowest_mixture_of_other_formulas": [{"formula": "Ni3Se2", "space_group": "R32", "share_of_atoms": 0.588, "formation_energy_eV_per_atom": -0.289, "structure_is_from": "the Materials Project"}, {"formula": "NiSe", "space_group": "P6_3/mmc", "share_of_atoms": 0.235, "formation_energy_eV_per_atom": -0.348, "structure_is_from": "the Materials Project"}, {"formula": "RuSe2", "space_group": "Pa-3", "share_of_atoms": 0.176, "formation_energy_eV_per_atom": -0.524, "structure_is_from": "the Materials Project"}], "energy_above_that_mixture_meV_per_atom": -2}, "structure": {"cell": {"a": 10.445}, "sites": [["Ni", "32f", 0.3768, 0.3768, 0.3768], ["Ru", "4a", 0, 0, 0], ["Se", "8c", 0.25, 0.25, 0.25], ["Se", "24e", 0.2385, 0, 0]], "relaxed_in": "r²SCAN", "before_relaxation": {"source": "a guess, made by putting other elements into another crystal's structure, and relaxing or resizing it with learned potentials", "space_group": "Fm-3m", "cell": {"a": 10.418}, "sites": [["Ni", "32f", 0.377, 0.377, 0.377], ["Ru", "4a", 0, 0, 0], ["Se", "8c", 0.25, 0.25, 0.25], ["Se", "24e", 0.2375, 0, 0]]}}, "notes_on_the_results": {"notes": ["Through its 4 Se, Ni shares edges with 3 Ni, and corners with 6 Ni (Ni–Se–Ni 103 to 109°) and 3 Ru. Through its 6 Se, Ru shares corners with 24 Ni.", "The formation energy is relative to ferromagnetic fcc Ni, hcp Ru and trigonal Se.", "The relaxed crystal is itself among the listed phases, one built by analogy with a form of Co₈RuS₈.", "The magnetic order is undecided, since the lowest states are too close to rank with confidence. DFT often gives a metal weak moments that the real one lacks, so this one's may not be real."]}, "run_times": {"relaxation_and_ground_state": ["The learned potential PET-OMat, first guess at the structure, which DFT may not use (17 atoms): 11 s on 4 vCPUs (AMD EPYC).", "r²SCAN single point, 5 runs (17 atoms): from 16 s (6×6×6 k-mesh, light settings) to 1.7 min (6×6×6 k-mesh, spin-polarised, light settings) on 4 vCPUs (Intel Xeon), summing to 3.2 min.", "r²SCAN single point, 20 runs (spin-polarised): from 16 s (17 atoms, 6×6×6 k-mesh, light settings) to 3.1 min (34 atoms, 108 k-points, light settings) on 16 vCPUs, summing to 18 min.", "r²SCAN relaxation (17 atoms, 5×5×5 k-mesh, spin-polarised, 5 steps): 12 s on 16 vCPUs (Intel Xeon).", "r²SCAN single point with band energies (17 atoms, 7×7×7 k-mesh, bands at 47 k-points, spin-polarised): 21 s on 16 vCPUs (AMD EPYC).", "Together these used 5.1 vCPU-hours."]}}